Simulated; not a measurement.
{"formula": "ScAsSe", "space_group": "I4/mmm", "property": "electric field gradients and quadrupole couplings", "method": {"name": "r²SCAN", "program": "dft", "known_error": "In our tests on 74 crystals, 83 quadrupole couplings of various elements lay typically 10% from the measured ones, and within 25% four times in five, though small ones can be far off."}, "notes": ["The gradients are for atoms at rest. Vzz is the tensor's principal value of largest size. A coupling is the size of eQVzz/h, for the isotope's tabulated quadrupole moment Q (Stone, IAEA, INDC(NDS)-0833, 2021)."], "caution": "Some of these results are doubtful; see the notes after them.", "values": {"sites": {"Sc": {"Vzz_1e21_V_per_m2": 0.86, "asymmetry": 0.0, "isotope": "45Sc", "quadrupole_coupling_size_MHz": 4.55, "highest_NQR_line_MHz": 0.976}, "As": {"Vzz_1e21_V_per_m2": -27.2, "asymmetry": 0.09, "Vzz_axis": "along c", "isotope": "75As", "quadrupole_coupling_size_MHz": 204, "highest_NQR_line_MHz": 102}, "Se": {"Vzz_1e21_V_per_m2": -4.13, "asymmetry": 0.0}}}, "structure": {"cell": {"a": 3.752, "c": 16.796}, "sites": [["Sc", "4e", 0, 0, 0.1407], ["As", "4c", 0, 0.5, 0], ["Se", "4e", 0, 0, 0.3116]], "relaxed_in": "r²SCAN", "starting_structure": "a calculated one from the Alexandria database"}, "ground_state": {"method": "r²SCAN", "program": "dft", "energy_above_hull_meV_per_atom": 90, "magnetic_order": "none"}, "notes_on_the_results": {"notes": ["By Löwdin's projections, As's p orbital along the axis of Vzz holds 1.47 electrons, and the two across it 1.02 each on average. These counts move charge from anions to cations, so they compare only between sites with like neighbours, and to about 0.03 electron. In our tests such counts followed large changes of a gradient, but not always those of about 10%.", "At Sc and Se, a coarser mesh of k-points may change the gradient by up to a quarter, or by 0.04 × 10²¹ V/m² where it is small.", "The remaining notes are on the crystal's structure and ground state.", "Another structure of this formula, one built by analogy in space group P4/nmm, lies 26 meV per atom below the crystal."]}, "run_times": {"this_property": ["r²SCAN single point with electric field gradients (6 atoms, 3,456 k-points): 12 s on 16 vCPUs (AMD EPYC).", "r²SCAN single point with electric field gradients (6 atoms, 1,600 k-points): 16 s on 4 vCPUs (AMD EPYC).", "r²SCAN single point (6 atoms, 800 k-points): 13 s on 4 vCPUs (AMD EPYC).", "Together these used 5.1 vCPU-minutes."]}}